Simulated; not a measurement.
{"formula": "Li2B10H10", "space_group": "P6_422", "property": "Pockels effect", "method": {"name": "r²SCAN perturbation theory for χ⁽²⁾, the Raman tensors, the Born charges and the vibrations at Γ, in a clamped cell at 0 K and at low optical frequency", "program": "The DFT code, with our own scripts for combining those by Veithen, Gonze and Ghosez's formula", "known_error": "In our tests on ten bulk crystals with gaps over 1.5 eV in r²SCAN, a main entry was typically 16% from the measured one and 0.6 to 1.3 times it, but three or four times off against films of AlN and GaN, and other entries were rougher."}, "notes": ["r is in Voigt's notation, with x along a and z along c. Symmetry gives the entries that aren't listed, and all change sign in the inverted crystal.", "Each largest value is over all polarisations of the light and directions of the field. The field's sense, which isn't given, is the one that makes r positive, and its parts' signs follow that.", "A field E changes the refractive index n by −n³rE/2.", "The groups that contain hydrogen are held in one orientation here. In a real crystal such groups often turn or are disordered, which can average their share of the effect away.", "The remaining notes are on the crystal's structure and ground state.", "The gap in r²SCAN is typically 20 to 30% too narrow, by our tests."], "structure": {"cell": {"a": 7.033, "c": 14.694}, "sites": [["Li", "6f", 0.5, 0, 0.2446], ["B", "6i", 0.3486, 0.6972, 0], ["B", "12k", 0.1215, 0.4902, 0.2517], ["B", "12k", 0.1245, 0.3925, 0.3668], ["H", "6i", 0.2504, 0.5008, 0], ["H", "12k", 0.0886, 0.2711, 0.6033], ["H", "12k", 0.1931, 0.4626, 0.1823]], "relaxed_in": "r²SCAN", "starting_structure": "a measured one, of the deuterated compound, from the Crystallography Open Database"}, "values": {"largest_r_pm_per_V": 0.03, "largest_n3r_pm_per_V": 0.14, "largest_n3r_over_the_permittivity_along_the_field_pm_per_V": 0.03, "of_the_largest_r": {"light_polarised": "at θ = 45° from z, at any φ", "field": "at θ = 90° from z and at the light's φ plus 90°", "electrons_part_pm_per_V": 0.0, "ions_part_pm_per_V": 0.03, "clamped_permittivity_along_the_field": 4.26, "vibrations_that_give_most": [{"frequency_cm-1": 79, "part_pm_per_V": 0.15, "kinetic_energy": "85% on B"}, {"frequency_cm-1": 114, "part_pm_per_V": -0.13, "kinetic_energy": "72% on B and 20% on H"}, {"frequency_cm-1": 300, "part_pm_per_V": -0.13, "kinetic_energy": "89% on Li and 10% on B"}]}, "r_pm_per_V": {"r41": 0.03}, "electrons_parts_pm_per_V": {"r41": 0.0}, "ions_parts_pm_per_V": {"r41": 0.03}, "refractive_indices_for_light_polarised": {"across c": 1.666, "along c": 1.693}}, "ground_state": {"method": "r²SCAN", "program": "dft", "energy_above_hull_meV_per_atom": 63, "magnetic_order": "none"}, "notes_on_the_results": {"notes": ["The electrons' response keeps r²SCAN's own gap, which is about 5.3 eV on its k-mesh, though a mesh can miss the band edges. The cell is clamped, as above its acoustic resonances, so the part that a piezoelectric strain adds is left out.", "An assumed error of 0.06 eV/Å² in the force constants could change the largest r by about 0.13 pm/V.", "The product n³r is largest for about the same light and field as r.", "The ratio of n³r to the clamped permittivity along the field is largest for about the same light and field as r."]}, "run_times": {"this_property": ["r²SCAN DFPT Raman tensors and χ⁽²⁾ with their ground state (66 atoms, 18 k-points, further k-points of its own for the field's response): 2.1 min on 16 vCPUs (AMD EPYC).", "r²SCAN DFPT Γ-point phonons, permittivity and Born charges with their ground state (66 atoms, 32 k-points): 18 min on 16 vCPUs (AMD EPYC).", "Together these used 5.4 vCPU-hours."]}}